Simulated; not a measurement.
{"formula": "Sr2Bi2Ti2OF2", "space_group": "I4/mmm", "property": "surface energy and work function", "of": {"face": "(1 0 1)", "terminations": ["F, with Sr at 0.26 Å and Sr at 1.75 Å beneath it as cut", "TiO, with Bi at 1.59 Å beneath it as cut"]}, "method": {"name": "r²SCAN on a slab", "program": "dft", "known_error": "In our r²SCAN tests on four faces of Fe and Ni, work functions were 0.25 to 1.0 eV too low, and Fe's mean surface energy matched measurement; other magnets' are untested."}, "notes": ["Those differ slightly, which adds to the error of any difference between the runs, and can by itself fail a check.", "The slab was started in the crystal's magnetic order, and no other was tried at the face.", "The surface stress is rough: in our test on one face of a metal, it went from 0.8 to 1.9 N/m with the mesh and the thickness.", "The moments are sizes, for each element's outermost atoms, however deep those lie. Each is within a sphere whose radius is about 0.4 of its atom's shortest bond, so a change in that bond at the face changes the value by that alone.", "The cut isn't flat, but goes round some atoms.", "The slab's two sides differ, so its energy and stress are their means, and any pair of numbers is in the order of the terminations.", "The slab is bare and stoichiometric. A learned potential (PET-OMat) chose its cut and starting positions, from which r²SCAN relaxed it, with its middle held. A reconstruction may have been missed, and no other thickness was tried.", "The values leave out spin–orbit coupling.", "The remaining notes are on the crystal's structure and ground state.", "Without a U, r²SCAN can turn an insulating oxide or halide with moments into a metal.", "r²SCAN can give a metal moments that are too large, or that the real one lacks, and can choose the wrong order."], "caution": "The crystal's structure or ground state is in some doubt; see the notes after the results.", "structure": {"cell": {"a": 4.135, "c": 21.483}, "sites": [["Sr", "4e", 0, 0, 0.1856], ["Bi", "4e", 0, 0, 0.4022], ["Ti", "4c", 0, 0.5, 0], ["O", "2a", 0, 0, 0], ["F", "4d", 0, 0.5, 0.25]], "relaxed_in": "r²SCAN", "starting_structure": "a calculated one from the Materials Project", "slab": {"atoms": 36, "thickness_A": 16.1, "surface_cell": {"a": 4.17, "b": 11.13, "gamma": 79.2}}}, "values": {"mean_surface_energy_J_per_m2": 0.83, "work_function_eV": [1.65, 3.36], "mean_tensile_surface_stress_averaged_over_directions_N_per_m": 0.8, "outer_atoms_move_out_from_slab_middle_A": [{"F": -0.03}, {"Ti": -0.24, "O": -0.14}], "moment_within_spheres_of_topmost_atoms_μB": [{"Ti": 0.48}, {"Ti": 0.62}], "their_moment_within_spheres_in_the_crystal_μB": [{"Ti": 0.56}, {"Ti": 0.43}]}, "ground_state": {"method": "r²SCAN", "program": "dft", "energy_above_hull_meV_per_atom": 0, "magnetic_order": "antiferromagnetic"}, "notes_on_the_results": {"notes": ["The cut breaks 8.8 Sr–Bi (3.48 Å), 4.4 Bi–Ti (2.98 Å), 4.4 Sr–F (2.48 Å), 4.4 Ti–Ti (2.97 Å) and 2.2 Ti–O (2.07 Å) bonds per nm², for the two new faces together.", "Another cut of this face gives 0.83 J/m², as the mean of its two sides.", "The remaining notes are on the crystal's structure and ground state.", "In its magnetic order, a distortion strains the crystal by up to 0.8% and shifts atoms by up to 0.06 Å, which is averaged out in the structure that is given.", "Spin–orbit coupling takes the ground state's density of states at the Fermi level from 0.06 to 0.01 per eV per atom."]}, "run_times": {"this_property": ["The learned potential PET-OMat, first guess at the structure, which DFT may not use (18 atoms): 10 s on 4 vCPUs (AMD EPYC).", "The learned potential PET-OMat, screening and relaxations of candidate slabs, 4 runs: from 43 s (at most 96 atoms, 1 face) to 3.0 min (at most 96 atoms, 9 faces) on 16 vCPUs, summing to 6.1 min.", "r²SCAN relaxation in a fixed cell, 5 runs (spin-polarised, cell with vacuum): from 51 s (18 atoms, 45 k-points, 5 steps) to 5.5 min (36 atoms, 36 k-points, 6 steps) on 16 vCPUs (AMD EPYC), summing to 15 min.", "r²SCAN single point, 3 runs (36 atoms, spin-polarised): from 17 min (49 k-points, cell with vacuum) to 73 min (390 k-points) on 16 vCPUs (AMD EPYC), summing to 1.9 h.", "r²SCAN single point (72 atoms, 39 k-points, spin-polarised, cell with vacuum): 22 min on 32 vCPUs (AMD EPYC).", "r²SCAN single point, 6 runs (spin-polarised): from 97 s (18 atoms, 91 k-points, cell with vacuum) to 4.9 min (36 atoms, 65 k-points, cell with vacuum) on 16 vCPUs (AMD EPYC), summing to 23 min.", "r²SCAN single point (36 atoms, 7×7×7 k-mesh, spin-polarised): 3.2 min on 32 vCPUs (AMD EPYC).", "r²SCAN relaxation in a fixed cell, 2 runs (spin-polarised, cell with vacuum): 23 min (36 atoms, 25 k-points, 4 steps) and 2.6 h (72 atoms, 18 k-points, 8 steps) on 16 vCPUs (AMD EPYC).", "Together these used 102 vCPU-hours.", "These runs were for 6 cuts of its faces together."]}}